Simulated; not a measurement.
{"formula": "Al2SeSBr2", "space_group": "Cm", "property": "effective masses", "method": {"name": "r²SCAN+rVV10 without spin–orbit coupling or phonons, as the bare bands' conductivity masses, averaged over each edge's carriers at 300 K", "program": "The DFT code and BoltzTraP2 26.3.1", "known_error": "In our tests against HSE06 with spin–orbit coupling, r²SCAN's mean masses were 8% off for the electrons of 12 semiconductors and 13% off for the holes of nine, which were mostly too light."}, "notes": ["A carrier's mass is the harmonic mean over directions.", "The distance to the next band is the least at one k-point, among the states within 0.1 eV of the edge.", "Coordinates of k are in the reciprocal axes of the conventional cell.", "The remaining notes are on the crystal's structure and ground state.", "The gap in r²SCAN+rVV10 is typically 20 to 30% too narrow, by our tests."], "caution": "Some of these results are doubtful; see the notes after them.", "values": {"electron_mass_mₑ": 0.5, "electron_masses_by_direction_mₑ": {"along b": 0.19, "at 3° from c": 1.4, "at 3° from the normal to the bc plane": 20}, "electron_density_of_states_mass_mₑ": 2.0, "effective_density_of_conduction_states_at_300_K_per_cm3": 7.1e+19, "conduction_bottom_at": "Γ", "distance_to_the_next_conduction_band_eV": 0.59, "hole_mass_mₑ": 1.8, "hole_masses_by_direction_mₑ": {"along b": 0.71, "at 16° from c": 5.9, "at 16° from the normal to the bc plane": 8.3}, "hole_density_of_states_mass_mₑ": 2.9, "effective_density_of_valence_states_at_300_K_per_cm3": 1.2e+20, "valence_top_at": "Γ", "distance_to_the_next_valence_band_eV": 0.06}, "structure": {"cell": {"a": 14.276, "b": 3.752, "c": 6.77, "beta": 116.49}, "sites": [["Al", "2a", 0, 0, 0], ["Al", "2a", 0.3518, 0, 0.0945], ["Se", "2a", 0.5429, 0, 0.2484], ["S", "2a", 0.8193, 0, 0.8733], ["Br", "2a", 0.0603, 0, 0.7437], ["Br", "2a", 0.2901, 0, 0.3484]], "relaxed_in": "r²SCAN+rVV10", "starting_structure": "a calculated one from the Open Quantum Materials Database"}, "ground_state": {"method": "r²SCAN+rVV10", "program": "dft", "energy_above_hull_meV_per_atom": 17, "magnetic_order": "none"}, "notes_on_the_results": {"notes": ["With spin–orbit coupling the conduction bottom is at a point near k = (0.31, 0, 0.05), so the electrons' masses may differ from these."]}, "run_times": {"this_property": ["r²SCAN+rVV10 single point with band energies, 2 runs (6 atoms, 60 k-points): 14 s (bands at 1 k-point) and 21 s (bands at 112 k-points) on 4 vCPUs (Intel Xeon).", "r²SCAN+rVV10 single point with band energies, 4 runs (6 atoms, 60 k-points): from 5 s (bands at 258 k-points) to 14 s (bands at 320 k-points) on 16 vCPUs, summing to 36 s.", "BoltzTraP2, band interpolation and Boltzmann transport (6 atoms, 4 bands, 620 irreducible k-points): 9 s on 4 vCPUs (AMD EPYC).", "Together these used 13 vCPU-minutes."]}}